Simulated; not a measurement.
{"formula": "YMg2Si2", "space_group": "I4/mmm", "property": "orbital make-up of the electronic states", "method": {"name": "r²SCAN, with Löwdin's projections of the states", "program": "our DFT code", "known_error": "In our tests on 61 crystals, our DFT code and VASP agreed within 0.05 eV on a centre and 1 point on a share nine times in ten, but another choice of orbitals often changes a share by 10 to 60% of itself, and typically moves a centre by 0.1 eV, or by 0.3 for an early metal's d and 0.7 for a metal's p."}, "notes": ["Our DFT code projects the states on free atoms' orbitals, made orthogonal by Löwdin's method, and our own script averages over energy, so counts and shares are approximate.", "A shell's centre is the mean energy of the middle 80% of its filled states, over all its element's atoms, and its marks are the means around their 10% and 90% points. Its count includes its share of the bonds, so a formally empty shell has one too.", "Energies are from the Fermi level, and states are counted down to −17 eV. A shell may have gaps between its marks, so its centre is a mean and needn't be a level. Weight in a distant band can pull a mark far out, and the centre too.", "Densities of states are of both spins, and are converged to about 5%, except beside narrow peaks and in dips. Those at the Fermi level are averaged over about 0.1 eV, so beside a steep edge they take in its tail.", "The rest of the states lies in shells that aren't named, such as most elements' outer s, or in no orbital, as between the atoms. Most metals' empty p shells aren't projected on, so their neighbours' counts and shares take in part of that weight.", "The d shell of Y is wide enough to take in part of the neighbours' states, so its weight in the filled states and at the Fermi level can be too high."], "values": {"filled_shells": {"Y 4d": {"electrons_per_atom": 2.3, "centre_eV": -2.23, "lower_mark_eV": -7.2, "upper_mark_eV": -0.2}, "Si 3p": {"electrons_per_atom": 3.6, "centre_eV": -3.12, "lower_mark_eV": -6.0, "upper_mark_eV": -1.1}}, "states_at_the_fermi_level_per_eV_per_atom": 0.39, "mean_states_per_eV_per_atom_in_ranges_from_the_fermi_level": {"−1.5 to 0 eV": 0.34, "−0.3 to 0 eV": 0.45, "0 to 0.3 eV": 0.34, "0 to 1.5 eV": 0.37}, "shares_at_the_fermi_level_percent": {"Y 4d": 39, "Si 3p": 33, "the rest": 28}, "states_at_the_fermi_level_per_eV_per_atom_of_its_element": {"Y 4d": 0.76, "Si 3p": 0.32}}, "structure": {"cell": {"a": 4.18, "c": 11.514}, "sites": [["Y", "2a", 0, 0, 0], ["Mg", "4d", 0, 0.5, 0.25], ["Si", "4e", 0, 0, 0.3983]], "relaxed_in": "r²SCAN", "starting_structure": "a calculated one from the Open Quantum Materials Database"}, "ground_state": {"method": "r²SCAN", "program": "our DFT code", "energy_above_hull_meV_per_atom": 93, "magnetic_order": "none"}, "notes_on_the_results": {"notes": ["Within 1.5 eV of the Fermi level the density of states, per eV and atom and averaged over about 0.1 eV, is highest (0.58) at the upper end of that range. Within 1.5 eV of the Fermi level it is lowest (0.23) at −1.30 eV.", "The remaining notes are on the crystal's structure and ground state.", "Another structure of this formula, one built by analogy with a form of CeMg₂Si₂, in space group P4/mmm, lies 29 meV per atom below the crystal."]}, "run_times": {"this_property": ["Our DFT code, r²SCAN single point with density of states (5 atoms, 9×9×9 k-mesh, 17×17×17 k-mesh for the density of states): 24 s on 4 vCPUs (Intel Xeon)."]}}